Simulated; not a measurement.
{"film": "Al3Ti", "face": "Al₃Ti(110)", "precursor": "Ti(C6H6)2", "co_reactants": ["AlCl3", "H2"], "abbreviations": {"C6H6": "benzene, C6H6"}, "about": "A calculated cycle of thermal atomic layer deposition (ALD), in growth on one face of the film itself, so it says nothing of nucleation on another material. Its values are calculated, and use a measurement only where they say so. The precursor and the process may never have been tried, and volatility wasn't calculated. * marks an adsorbed species, (g) a gas and (s) a solid. Formulas show which atoms are joined, and no multiple bonds.", "caveat": "In rev-vdW-DF2's tests of this slab with Cl, CO and an adatom, a finer k-mesh than the energies' moved an energy of adsorption by up to 0.03 eV (1.9%), a wider cell (where the site was the same) by 0.007 eV (0.5%), and more held layers by 0.07 eV (4.5%), where the percentages are of those energies' mean size.", "series": ["Thermal ALD on Al₃Ti(110) with AlCl3 and then H2, in which the metal's precursor changes", "Thermal ALD on Al₃Ti(110) from Ti(C6H6)2, in which the co-reactant changes", "Thermal ALD from Ti(C6H6)2 and AlCl3 and then H2, in which the film or its face changes"], "conditions": "Ti(C6H6)2 at 10 Pa for 2 s, then AlCl3 at 100 Pa for 10 s, then H2 at 100 Pa for 10 s, each followed by 5 s in vacuum. Single AlCl3 units are in equilibrium with larger molecules, which are taken to land as such units with no barrier.", "method": {"slab": "The slab was cut from the crystal at rev-vdW-DF2's lattice (a = 3.833, c = 8.610 Å), and is 8.1 Å thick, with its lowest 57% of atoms held and Al outermost. In rev-vdW-DF2 it had the lowest surface energy of 23 endings of 9 low-index faces that aren't polar, each in its smallest cell, at chemical potentials midway between those of the film's equilibria with its two neighbouring solids.", "dft": "Plane-wave PAW DFT in our DFT code. Each adsorbed fragment and each step was calculated alone on a slab about 11 to 14 Å wide. Learned potentials proposed poses and paths, and rev-vdW-DF2 gave the structures and the adsorbates' harmonic vibrations. r²SCAN+rVV10, optB88-vdW and RPBE are single points on those. optB88-vdW is close kin to rev-vdW-DF2, so their agreement shows little. RPBE has no dispersion, and can leave a molecule unbound on those structures, which acts as a false barrier to its landing, so its kinetics means little for bulky precursors.", "network": "The steps were listed by rule: the loss of each ligand, the scissions of small fragments, chosen transfers of H and of ligands, and the ways to volatile products. A step outside that list may be faster. A metal complex or silane that any of our cycles doses is taken only in the pose in which it lands, even where a step makes it on the face. Some have a form that is lower by 0.2 to about 2 eV, so such a step can be far too slow. A larger ligand breaks down only by the one or two routes that a rough search with the learned potential PET-MAD found easiest, and takes H in one order. That choice matters: for one Ru precursor, adding other cycles' carbon fragments cut the growth 7 to 600 times, and the precursor's own deposition thousands of times. The co-reactant by itself runs on all this cycle's steps, which depend on the precursor's ligands, so its own deposit, and whether growth counts as self-limited, can differ greatly between cycles on one face.", "rates": "Harmonic transition-state theory, on the adsorbates' own modes less a saddle's lowest, with those under 50 cm⁻¹ raised to that, and ideal gases with their full entropy. There's no tunnelling, and equivalent paths count once. Diffusion and a molecule's landing in its adsorbed state are assumed to have no barrier. An atom joins or leaves a solid, with no barrier, as a bare adatom. On a flat face a lone one usually lies well above the solid, so the last ligand may leave more easily at a real step or island. A metal atom can also do so with one of the face's O, as at a kink, and in a further run with one halogen. Either can give etching, which may or may not be real. Where DFT's layers of a compound film's own elements, or of Al or Zn, gather into islands, atoms also pass straight between those and the solids, which can speed etching as well as growth, though a step's values are a lone adatom's. Other atoms first have to leave theirs.", "simulation": "Our own mean-field rate equations, with 15 sites a nm² and nothing fitted to measurements, ran from the clean face for up to 100 cycles. Residues can go on building up for thousands, so even a growth that isn't marked as still changing may later fall, or stop. By-products never return, one with a metal, Si or B but no C or H leaves no faster than its vapour pressure in that functional allows (where it isn't also a reactant, and the calculated solids and 100 Pa of O2 can make it up; RPBE's is often many powers of ten above the others', and can give false etching), and the face keeps its structure. In a cycle, residues stay on top and block the face, and a solid that their chemical potentials favour is only noted. The precursor was also run by itself, on the steps that all its cycles on this face share, and once more with its metal's carbides, nitrides, oxides and phosphides free to grow and one atomic layer of the film within reach. Any carbon of its own can also become graphite, with no barrier, in a third such run, and in no other. In those three its own O, and its N except on a nitride, are crowded as its other fragments are. No other solid has a surface of its own, so the model can miss the growth of an oxide that ends a real window. The cycles ended sooner only where they repeated exactly, or were very slow to integrate. Any others are marked as still changing if their deposit varied by over 5% plus 0.005 atoms a nm² in the last 30, unless they swing. A swing's mean can depend on the time steps. The metal and each calculated compound of the film's two elements can grow, with no barrier to nucleation or to mixing, though a bare metal atom reaches a compound only through its pure solid, and one atomic layer of the earlier film can react in each cycle, or in the whole of a reactant's run by itself. Many windows rest on that depth. Bare foreign adatoms that are under 1e-20 a site name no solid, unless the face also holds islands of them, or bare carbon chains.", "crowding": "A fragment's binding weakens as in DFT's layers of it, or of one with the same two or more atoms other than H, and steeply beyond the densest, which a small cell can make too sharp for a large ligand. Any other, and NH3, is raised by the layer's spreading pressure times its van der Waals footprint, and if it's volatile by at most its binding. Any attraction in DFT's layers is left out, unless single atoms gather into islands. A gas with a calculated vapour pressure counts as volatile above 1e-4 Pa, a sharp switch that can itself start or stop the growth. Only this cycle's own layers lend their curves, so another cycle on this face may crowd the same fragment differently. A molecule that may lie on top of the layer takes almost no room, so one that evaporates slowly can pile up past a layer. A metal complex's saddle is raised as its reactants are, and any other by the mean of its two sides. There are no hydrogen bonds between unlike species, so NH3 and H2O are hindered too much. In 5678 of our rev-vdW-DF2 calculations of a fragment or a saddle in a layer of another, made after this rule was chosen, the mean rise was 0.52 eV, and 0.80 eV by this rule, whose mean error was 0.50 eV (77% of the rises' mean size). 40% of those layers were of O, CO, Cl or F, and 75% on pure metals. A full layer can jam, since a step's products need their whole size in it, which can give a false lack of growth. Growth can be very sensitive to those sizes: making one residue 7% smaller cut one cycle's a hundredfold, and giving fragments that differ only in H their own sizes, in place of one, moved some onsets by over 200 K, in several functionals alike. The model also assumes that H crowds only H, that bare metal atoms crowd only each other, that a co-reactant's own O, N, halogen, Si, B, Al or Zn species crowd only each other (but for O beside a halide or oxide precursor), and that all the rest crowd each other. In DFT's layers those groups do crowd each other. The assumption stands in for a real layer's defects and for reactions on top of it, so the groups' amounts can add up to more than a real face holds. One further run has a single group. Where a layer was calculated in two cells, and its lone fragment binds more strongly in the wider one than in the narrower, that gain is left out, as is any smaller repulsion."}, "checks_against_measurements": ["This model missed our pass mark against published processes (70% of each outcome right, and temperatures within 50 K, better than guessing their median and 75% in order). So did an earlier version, whose cases guided its changes. It ran at its own doses, on flat faces, and is fitted to no case, but wasn't built blind to any. Growth counted, self-limited or not, at any temperature that the paper tried, unless one foreign solid stayed favoured. The figures are rev-vdW-DF2's. Its new cases are too few for a pass. Of 6 processes that grew the metal, it grew it in 3, but all of those are just old cases with one more dose. In 6 that grew an oxide or a nitride, it grew no metal, but nothing else either. For 7 precursors, its temperatures of decomposition were a mean 219 K from the published ones (42% of the absolute temperature; +162 K with its sign), or 120 K (23%; +40 K) if their carbon can become graphite, against 85 K for guessing their median. Many of the published ones are only upper bounds, and one is disputed. On the old cases, which are no test of the changes, it grew the metal in 19 of the 24 that did (RPBE in 4, and rev-vdW-DF2 in 2 if every adsorbate crowds every other), and wrongly in 3 of the 11 that didn't. It was off by 78 K (16%; +58 K) in 18 lowest reported temperatures of growth, against 47 K for guessing, and by 267 K (50%; +255 K) in 8 of decomposition, or 126 K (24%; +37 K) with graphite, against 86 K. Temperatures outside 50 to 650 °C count as those ends, and without graphite 9 of the 15 precursors didn't decompose below 650 °C. Most of the processes that grew the metal burn the ligands of Ru, Rh or Ir, and none confirms the model's growth from a chloride, or of a silicide or an aluminide.", "Against the tabulated enthalpies of 26 whole reactions of 12 precursors (halides, carbonyls and RuO₄), for each molecule of precursor, the mean absolute error was 1.57 eV (47% of the mean size) in rev-vdW-DF2, 1.59 (47%) in r²SCAN+rVV10, 1.94 (57%) in optB88-vdW and 1.76 (52%) in RPBE. Every one was too far uphill in every method, so the methods' spread doesn't show this error. VASP repeated three of them in all but RPBE, and was a further 0.05 to 0.36 eV uphill (2% to 13% of the error). In rev-vdW-DF2, 93 differences between them of over 0.3 eV (5.1 on average) were 15% off, and 95% had the right sign. So rev-vdW-DF2 missed our pass mark (0.5 eV and 15%). For 3 that burn two precursors' ligands, the mean absolute error was 5.53 eV (8.9% of the mean size) in rev-vdW-DF2, 4.46 (7.1%) in r²SCAN+rVV10, 5.67 (9.1%) in optB88-vdW and 4.88 (7.8%) in RPBE. So rev-vdW-DF2 missed our pass mark (the same).", "Against 15 barriers of small molecules on Ru, Rh, Ir and NiAl, derived from measurements (three are those of functionals that match molecular beams, one of them RPBE), the mean absolute error was 0.41 eV (46% of the mean size) in rev-vdW-DF2, 0.50 (55%) in r²SCAN+rVV10, 0.35 (39%) in optB88-vdW and 0.16 (18%) in RPBE. On average rev-vdW-DF2 put the 7 from the gas 0.56 eV (77%) too low, the 5 splittings on the surface 0.29 eV (31%) too low and the 3 recombinations 0.28 eV (22%) too high. In rev-vdW-DF2, 29 differences between them of over 0.2 eV (0.87 on average) were 58% off, and 86% had the right sign. So rev-vdW-DF2 missed our pass mark (0.2 eV and 25%, with differences under 50% off and 85% right in sign). RPBE met it. Trends between faces are barely tested. No measured case had a halogen, a precursor or a large ligand, or was on Mo or a silicide.", "Against 9 binding energies of H, O and small molecules on Ru, Rh and Ir, derived from measurements, the mean absolute error was 0.33 eV (29% of the mean size) in rev-vdW-DF2, 0.49 (43%) in r²SCAN+rVV10, 0.33 (29%) in optB88-vdW and 0.29 (25%) in RPBE. In rev-vdW-DF2, all of them were too strong. RPBE's error is mostly that of NH₃ and two alkanes, which it binds too weakly or not at all. In rev-vdW-DF2, 7 differences between them of over 0.2 eV (0.61 on average) were 25% off, and 100% had the right sign. So rev-vdW-DF2 missed our pass mark (0.2 eV and 25%, with differences under 50% off and 85% right in sign). Trends between faces are barely tested. No measured case had a halogen, a precursor or a large ligand, or was on Mo or a compound."], "this_network": {"fragments": 70, "steps": {"with a saddle": 83, "dropped, since a fragment of theirs falls apart by itself": 1}, "layers": 11}, "how_steps_are_given": "Each functional's list is the reaction energy and the barrier (electronic, in eV), and log10 of the rate constant per second at 200, 300 and 400 °C. All are for the bare face, and count from reactants that lie apart, so crowding changes them. A rate is the constant times each reactant's coverage, and a landing's is for one site at its dose's pressure. The bonds and the prefactor are rev-vdW-DF2's, and the prefactor goes with the electronic barrier at 300 °C. The lists of fastest steps rank only scissions, chosen transfers and desorption, and not additions or most other reverse steps, which may be faster.", "cycle": {"simulation": "rev-vdW-DF2's at 400 °C", "outcome": "etching, with solid C favoured; a dose converts or removes nearly all of the main solid within reach, so the amounts may depend on that assumed depth", "route": "A closed route for one unit of film, which doesn't run at any useful rate. It's pieced together from the commonest steps in any of that simulation's cycles, with a preference for taking up a co-reactant and for ordinary by-products.", "net": {"reaction": "Ti(C6H6)2(g) + 3/2 [AlCl3]2(g) + 9/2 H2(g) → Al3Ti(s) + 2 C6H6(g) + 9 HCl(g)", "electronic energy, and free energy at 200, 300 and 400 °C with each gas at 1 bar, in eV": {"rev-vdW-DF2": [9.41, 6.63, 6.05, 5.49], "r²SCAN+rVV10": [9.98, 7.21, 6.63, 6.06], "optB88-vdW": [10.22, 7.44, 6.87, 6.3], "RPBE": [8.03, 5.25, 4.68, 4.11]}, "agreement": "The functionals agree on the sign at 300 °C, where they differ by up to 2.19 eV, or 36% of its mean size.", "by_other_methods": {"about": "Enthalpy at 298 K, partly from measurement. The gases and the solid's free atoms are in each method, in Gaussians, with rev-vdW-DF2's vibrations. The atoms condense by their elements' measured enthalpies of sublimation (CRC Handbook, 2000), and a compound forms from its elements in rev-vdW-DF2. It has no spin–orbit coupling, whose lowering of a heavy atom would put deposition further downhill. No rate or simulation uses it. Against the tabulated enthalpies of 12 reductions of gaseous halides and oxides by H₂, the mean absolute error was 0.46 eV (20% of the mean size) in ωB97M-V, 0.55 (23%) in ωB97M(2) and 0.35 (15%) in CCSD(T). So ωB97M-V missed our pass mark (0.5 eV and 15%). On the 26 reactions by which the slabs' methods were checked, the mean absolute error was 0.72 eV (21% of the mean size) in ωB97M-V, 0.85 (25%) in ωB97M(2) and 0.32 (9.4%) in CCSD(T). On the 3 that burn ligands, the mean absolute error was 1.68 eV (2.7% of the mean size) in ωB97M-V, 1.68 (2.7%) in ωB97M(2) and 0.32 (2.1%) in CCSD(T) (on the 1 that gave a value). No scored case had Rh or Ir.", "enthalpy_at_25_°C_eV": {"CCSD(T)": 9.98, "ωB97M-V": 9.07, "ωB97M(2)": 9.7}}}, "doses": [{"dose": "Ti(C6H6)2", "sum": "2 Al3Ti(s) + Ti(C6H6)2(g) → 3 TiAl2(s) + 2 C6H6(g)", "steps": [{"step": "Ti(C6H6)2(g) → Ti(C6H6)2*", "rev-vdW-DF2": [-0.79, 0.0, 3.8, 3.7, 3.7], "r²SCAN+rVV10": [-0.8, 0.0, 3.8, 3.7, 3.7], "optB88-vdW": [-0.89, 0.0, 3.8, 3.7, 3.7], "RPBE": [0.21, 0.21, -3.2, -2.6, -2.1]}, {"step": "Ti(C6H6)2* → Ti(C6H6)* + C6H6*", "note": "Its top is the highest of several saddles.", "rev-vdW-DF2": [-1.18, 0.93, 3.1, 4.9, 6.2], "r²SCAN+rVV10": [-1.31, 0.62, 6.4, 7.6, 8.5], "optB88-vdW": [-1.18, 0.83, 4.2, 5.8, 6.9], "RPBE": [-1.24, 0.72, 5.4, 6.8, 7.8], "bonds_at_the_saddle": "Ti–C 2.88 Å", "log10_prefactor": 13.1}, {"step": "Ti(C6H6)* → Ti* + C6H6*", "rev-vdW-DF2": [1.86, -10.9, -6.6, -3.5], "r²SCAN+rVV10": [1.87, 2.24, -10.3, -6.0, -3.1], "optB88-vdW": [1.73, 2.16, -9.4, -5.4, -2.5], "RPBE": [1.64, 2.02, -7.9, -4.1, -1.4], "bonds_at_the_saddle": "Ti–C 3.85 Å", "log10_prefactor": 13.7}, {"step": "C6H6* → C6H6(g)", "times": "2", "rev-vdW-DF2": [0.51, 0.51, 10.3, 11.0, 11.5], "r²SCAN+rVV10": [0.52, 0.52, 10.2, 11.0, 11.5], "optB88-vdW": [0.59, 0.59, 9.5, 10.4, 11.0], "RPBE": [-0.19, 0.0, 13.0, 13.1, 13.1], "log10_prefactor": 15.5}, {"step": "Ti* → Ti(s)", "reaction_energy_eV": {"rev-vdW-DF2": -0.8, "r²SCAN+rVV10": -0.58, "optB88-vdW": -0.79, "RPBE": -0.67}}, {"step": "Al3Ti(s) → TiAl2(s) + Al*", "times": "2", "reaction_energy_eV": {"rev-vdW-DF2": 0.32, "r²SCAN+rVV10": 0.39, "optB88-vdW": 0.29, "RPBE": 0.32}}, {"step": "1/2 Ti(s) + Al* → 1/2 TiAl2(s)", "times": "2", "reaction_energy_eV": {"rev-vdW-DF2": -0.69, "r²SCAN+rVV10": -0.79, "optB88-vdW": -0.66, "RPBE": -0.66}}]}, {"dose": "AlCl3", "sum": "3 TiAl2(s) + 3/2 [AlCl3]2(g) → 3 Al3Ti(s) + 9 Cl*", "steps": [{"step": "[AlCl3]2(g) → 2 AlCl3*", "times": "3/2", "rev-vdW-DF2": [-2.87, 0.0, 4.6, 3.9, 2.5], "r²SCAN+rVV10": [-2.85, 0.0, 4.7, 4.5, 3.7], "optB88-vdW": [-2.8, 0.0, 4.7, 4.1, 2.8], "RPBE": [-1.52, 0.0, 2.6, 1.1, 0.0]}, {"step": "AlCl3* → AlCl2* + Cl*", "times": "3", "rev-vdW-DF2": [0.2, 0.24, 10.2, 10.7, 11.0], "r²SCAN+rVV10": [0.23, 0.29, 9.7, 10.3, 10.6], "optB88-vdW": [0.22, 0.26, 10.1, 10.6, 10.9], "RPBE": [0.14, 0.25, 10.2, 10.6, 11.0], "bonds_at_the_saddle": "Al–Cl 3.10 Å", "log10_prefactor": 12.8}, {"step": "AlCl2* → AlCl* + Cl*", "times": "3", "rev-vdW-DF2": [0.34, 0.36, 8.8, 9.5, 10.0], "r²SCAN+rVV10": [0.35, 0.4, 8.5, 9.2, 9.7], "optB88-vdW": [0.34, 0.36, 8.9, 9.5, 10.0], "RPBE": [0.27, 0.33, 9.1, 9.8, 10.2], "bonds_at_the_saddle": "Al–Cl 3.19 Å", "log10_prefactor": 12.7}, {"step": "AlCl* → Al* + Cl*", "times": "3", "rev-vdW-DF2": [0.28, 0.68, 5.3, 6.5, 7.4], "r²SCAN+rVV10": [0.35, 0.83, 3.6, 5.2, 6.3], "optB88-vdW": [0.28, 0.67, 5.4, 6.6, 7.5], "RPBE": [0.33, 0.73, 4.8, 6.1, 7.1], "bonds_at_the_saddle": "Al–Cl 2.77 Å", "log10_prefactor": 12.5}, {"step": "TiAl2(s) + Al* → Al3Ti(s)", "times": "3", "reaction_energy_eV": {"rev-vdW-DF2": -0.32, "r²SCAN+rVV10": -0.39, "optB88-vdW": -0.29, "RPBE": -0.32}}]}, {"dose": "H2", "sum": "9/2 H2(g) + 9 Cl* → 9 HCl(g)", "steps": [{"step": "H2(g) → H2*", "times": "9/2", "rev-vdW-DF2": [-0.05, 0.0, 5.8, 5.7, 5.7], "r²SCAN+rVV10": [-0.05, 0.0, 5.8, 5.7, 5.7], "optB88-vdW": [-0.06, 0.0, 5.8, 5.7, 5.7], "RPBE": [0.01, 0.01, 5.8, 5.7, 5.7]}, {"step": "H2* → 2 H*", "times": "9/2", "note": "Its top is the highest of several saddles.", "rev-vdW-DF2": [-0.25, 0.45, 5.3, 6.2, 6.7], "r²SCAN+rVV10": [-0.32, 0.46, 5.3, 6.2, 6.7], "optB88-vdW": [-0.21, 0.47, 5.2, 6.0, 6.6], "RPBE": [0.02, 0.55, 4.3, 5.3, 6.0], "bonds_at_the_saddle": "H–H 0.78 Å", "log10_prefactor": 10.2}, {"step": "Cl* + H* → HCl*", "times": "9", "rev-vdW-DF2": [1.32, 1.48, -1.5, 1.1, 3.0], "r²SCAN+rVV10": [1.41, 1.61, -2.8, 0.0, 2.1], "optB88-vdW": [1.36, 1.55, -2.2, 0.6, 2.5], "RPBE": [1.08, 1.4, -0.7, 1.8, 3.6], "bonds_at_the_saddle": "Cl–H 1.51 Å", "log10_prefactor": 14.2}, {"step": "HCl* → HCl(g)", "times": "9", "rev-vdW-DF2": [0.25, 0.25, 11.3, 11.6, 11.8], "r²SCAN+rVV10": [0.24, 0.24, 11.4, 11.7, 11.9], "optB88-vdW": [0.27, 0.27, 11.1, 11.4, 11.7], "RPBE": [0.03, 0.03, 13.0, 13.1, 13.1], "log10_prefactor": 13.8}]}]}, "competing_reactions": {"fastest_steps_of_each_reactant_and_ligand": {"Ti(C6H6)2*": [{"step": "Ti(C6H6)2* → Ti(C6H6)2(g)", "rev-vdW-DF2": [0.79, 0.79, 9.3, 10.6, 11.4], "r²SCAN+rVV10": [0.8, 0.8, 9.3, 10.5, 11.4], "optB88-vdW": [0.89, 0.89, 8.3, 9.7, 10.7], "RPBE": [-0.21, 0.0, 13.0, 13.1, 13.1], "log10_prefactor": 17.5}, {"step": "Ti(C6H6)2* → Ti(cyclo[CCHCHCHCHCH])(C6H6)* + H*", "rev-vdW-DF2": [-0.37, 0.73, 6.1, 7.2, 7.9], "r²SCAN+rVV10": [-0.46, 0.69, 6.5, 7.5, 8.2], "optB88-vdW": [-0.37, 0.73, 6.1, 7.2, 7.9], "RPBE": [0.02, 0.81, 5.2, 6.4, 7.3], "bonds_at_the_saddle": "C–H 1.49 Å", "log10_prefactor": 13.6}, {"step": "Ti(C6H6)2* → Ti(C6H6)* + C6H6*", "values": "as above"}], "AlCl3*": [{"step": "AlCl3* → AlCl2* + Cl*", "values": "as above"}, {"step": "AlCl3* → AlCl3(g)", "rev-vdW-DF2": [2.06, 2.06, -4.8, -1.2, 1.4], "r²SCAN+rVV10": [2.14, 2.14, -5.7, -1.9, 0.8], "optB88-vdW": [2.05, 2.05, -4.6, -1.0, 1.5], "RPBE": [1.22, 1.22, 4.2, 6.3, 7.7], "log10_prefactor": 17.0}], "H2*": [{"step": "H2* → H2(g)", "rev-vdW-DF2": [0.05, 0.05, 11.3, 11.2, 11.1], "r²SCAN+rVV10": [0.05, 0.05, 11.3, 11.2, 11.2], "optB88-vdW": [0.06, 0.06, 11.1, 11.1, 11.0], "RPBE": [-0.01, 0.0, 11.9, 11.8, 11.6], "log10_prefactor": 11.7}, {"step": "H2* → 2 H*", "values": "as above"}], "C6H6*": [{"step": "C6H6* → C6H6(g)", "values": "as above"}, {"step": "C6H6* → cyclo[CCHCHCHCHCH]* + H*", "rev-vdW-DF2": [0.46, 1.43, -0.9, 1.4, 3.1], "r²SCAN+rVV10": [0.44, 1.45, -1.1, 1.3, 2.9], "optB88-vdW": [0.48, 1.58, -2.4, 0.2, 2.0], "RPBE": [0.59, 1.78, -4.6, -1.6, 0.5], "bonds_at_the_saddle": "C–H 1.62 Å", "log10_prefactor": 14.0}]}, "the_precursor_alone": {"about": "One dose and purge of the precursor on the clean face at 400 °C, in rev-vdW-DF2's simulation.", "gases_given_off_less_taken_up_per_nm2": {"H2(g)": 4.7, "C6H6(g)": 0.019}, "left_on_each_nm2": {"CCC*": 2.9, "Ti(cyclo[CCHCHCHCHCH])*": 0.39, "Ti(C6H6)*": 0.33, "C*": 0.29, "Al*": 0.19}, "one_of_its_routes": "Ti(C6H6)2(g) → Ti(C6H6)* + 2 CCC* + 3 H2(g)", "steps": [{"step": "Ti(C6H6)2(g) → Ti(C6H6)2*", "values": "as above"}, {"step": "Ti(C6H6)2* → Ti(cyclo[CCHCHCHCHCH])(C6H6)* + H*", "values": "as above"}, {"step": "Ti(cyclo[CCHCHCHCHCH])(C6H6)* → Ti(C6H6)* + cyclo[CCHCHCHCHCH]*", "rev-vdW-DF2": [-0.35, 0.1, 11.5, 11.7, 11.9], "r²SCAN+rVV10": [-0.42, 0.08, 11.7, 11.9, 12.0], "optB88-vdW": [-0.33, 0.1, 11.5, 11.7, 11.9], "RPBE": [-0.68, 0.0, 12.6, 12.6, 12.6], "bonds_at_the_saddle": "Ti–C 3.03 Å", "log10_prefactor": 12.6}, {"step": "cyclo[CCHCHCHCHCH]* → cyclo[CCCHCHCHCH]* + H*", "rev-vdW-DF2": [0.24, 0.84, 5.6, 6.8, 7.7], "r²SCAN+rVV10": [0.33, 0.91, 4.8, 6.2, 7.2], "optB88-vdW": [0.24, 0.9, 4.9, 6.3, 7.2], "RPBE": [0.74, 1.17, 2.0, 3.9, 5.2], "bonds_at_the_saddle": "C–H 1.63 Å", "log10_prefactor": 14.2}, {"step": "cyclo[CCCHCHCHCH]* → cyclo[CCCCHCHCH]* + H*", "rev-vdW-DF2": [0.57, 1.58, -2.0, 0.7, 2.5], "r²SCAN+rVV10": [0.51, 1.66, -2.8, 0.0, 1.9], "optB88-vdW": [0.65, 1.72, -3.4, -0.5, 1.5], "RPBE": [0.68, 1.83, -4.6, -1.5, 0.6], "bonds_at_the_saddle": "C–H 1.50 Å", "log10_prefactor": 14.6}, {"step": "cyclo[CCCCHCHCH]* → CCHCHCHCC*", "rev-vdW-DF2": [0.57, 1.21, 0.6, 2.8, 4.3], "r²SCAN+rVV10": [0.66, 1.25, 0.1, 2.4, 4.0], "optB88-vdW": [0.53, 1.09, 1.8, 3.8, 5.2], "RPBE": [0.92, 1.34, -0.9, 3.3], "bonds_at_the_saddle": "C–C 2.69 Å", "log10_prefactor": 13.4}, {"step": "CCHCHCHCC* → CHCHCHC* + C2*", "rev-vdW-DF2": [-0.04, 1.01, 3.0, 4.8, 6.1], "r²SCAN+rVV10": [-0.06, 1.03, 2.8, 4.6, 6.0], "optB88-vdW": [-0.13, 0.95, 3.6, 5.3, 6.6], "RPBE": [-0.18, 0.99, 3.3, 5.1, 6.3], "bonds_at_the_saddle": "C–C 2.38 Å", "log10_prefactor": 13.7}, {"step": "CHCHCHC* → CHCHCC* + H*", "rev-vdW-DF2": [0.63, 0.96, 4.5, 6.1, 7.2], "r²SCAN+rVV10": [0.65, 1.03, 3.8, 5.4, 6.6], "optB88-vdW": [0.68, 1.02, 3.9, 5.5, 6.7], "RPBE": [0.82, 1.16, 2.4, 4.3, 5.7], "bonds_at_the_saddle": "C–H 1.52 Å", "log10_prefactor": 14.5}, {"step": "CHCHCC* → CHCHC* + C*", "rev-vdW-DF2": [0.48, 1.31, -0.9, 1.5, 3.1], "r²SCAN+rVV10": [0.44, 1.41, -1.9, 0.7, 2.5], "optB88-vdW": [0.39, 1.29, -0.6, 1.7, 3.4], "RPBE": [1.63, -4.2, -1.3, 0.8], "bonds_at_the_saddle": "C–C 2.14 Å", "log10_prefactor": 13.0}, {"step": "CHCHC* → CCHC* + H*", "rev-vdW-DF2": [0.21, 1.04, 3.6, 5.3, 6.5], "r²SCAN+rVV10": [0.29, 1.17, 2.1, 4.1, 5.5], "optB88-vdW": [0.2, 1.07, 3.3, 5.0, 6.3], "RPBE": [0.38, 1.18, 2.0, 4.0, 5.4], "bonds_at_the_saddle": "C–H 1.58 Å", "log10_prefactor": 14.4}, {"step": "CCHC* → CCC* + H*", "rev-vdW-DF2": [-0.05, 1.43, -0.7, 1.8, 3.5], "r²SCAN+rVV10": [-0.15, 1.52, -1.5, 2.9], "optB88-vdW": [-0.06, 1.46, -1.0, 1.5, 3.3], "RPBE": [0.0, 1.5, -1.4, 1.2, 3.0], "bonds_at_the_saddle": "C–H 1.32 Å", "log10_prefactor": 14.4}, {"step": "C2* + C* → CCC*", "rev-vdW-DF2": [-1.58, 0.79, 4.4, 5.9, 6.9], "r²SCAN+rVV10": [-1.74, 0.88, 3.5, 5.1, 6.3], "optB88-vdW": [-1.57, 0.78, 4.5, 6.0, 7.0], "RPBE": [-1.68, 0.93, 3.0, 4.7, 5.9], "bonds_at_the_saddle": "C–C 2.04 Å", "log10_prefactor": 12.9}, {"step": "2 H* → H2*", "times": "3", "note": "Its top is the highest of several saddles.", "rev-vdW-DF2": [0.25, 0.7, 6.2, 8.6], "r²SCAN+rVV10": [0.32, 0.78, 5.4, 7.0, 8.1], "optB88-vdW": [0.21, 0.68, 6.4, 7.8, 8.8], "RPBE": [-0.02, 0.54, 7.9, 9.1, 9.9], "bonds_at_the_saddle": "H–H 0.78 Å", "log10_prefactor": 13.8}, {"step": "H2* → H2(g)", "times": "3", "values": "as above"}]}, "by_thermodynamics": {"about": "Each reactant's most favourable overall reaction by itself or with the film, whatever its rate, among the calculated solids and this network's gases, by rev-vdW-DF2's free energy at 300 °C.", "Ti(C6H6)2": {"reaction": "11 Al3Ti(s) + Ti(C6H6)2(g) → 12 TiC(s) + 33 Al(s) + 6 H2(g)", "electronic energy, and free energy at 200, 300 and 400 °C with each gas at 1 bar, in eV": {"rev-vdW-DF2": [-5.43, -10.29, -10.97, -11.66], "r²SCAN+rVV10": [-5.53, -10.39, -11.07, -11.76], "optB88-vdW": [-5.67, -10.53, -11.22, -11.91], "RPBE": [-1.07, -5.93, -6.61, -7.3]}, "agreement": "The functionals agree on the sign at 300 °C, where they differ by up to 4.61 eV, or 46% of its mean size."}, "AlCl3": {"reaction": "AlCl3(g) → 1/2 [AlCl3]2(g)", "electronic energy, and free energy at 200, 300 and 400 °C with each gas at 1 bar, in eV": {"rev-vdW-DF2": [-0.63, -0.22, -0.14, -0.06], "r²SCAN+rVV10": [-0.72, -0.3, -0.23, -0.15], "optB88-vdW": [-0.65, -0.24, -0.16, -0.08], "RPBE": [-0.46, -0.05, 0.03, 0.11]}, "agreement": "The functionals disagree on the sign at 300 °C, where they differ by up to 0.26 eV, or 186% of its mean size."}, "H2": "none"}, "decomposition_in_the_gas": {"method": "Single points in Gaussian bases in our DFT code, on PBE0-D3(BJ) structures, for the single steps that a search with the learned potential OrbMol-v2 found likeliest. Saddles have transition-state theory's rates, and bonds that break without one a ceiling, from rejoining at every collision. The rates are for 10 Pa of the vapour in 100 Pa of N2, and are forward ones alone, so less is lost where the products rejoin. Surfaces, chains and routes of several steps aren't counted, and can be far faster. Against 5 measured rates of silanes' and aluminium alkyls' eliminations at high pressure, the rates were off by a mean factor of 18.1 in ωB97M-V, 19.8 in PBE0-D3(BJ) and 86.0 in r²SCAN-D4. As free-energy barriers, in ωB97M-V, 8 differences between them of over 0.2 eV (0.68 on average) were 29% off, and 100% had the right sign. So ωB97M-V missed our pass mark (tenfold, with differences under 50% off and 85% right in sign). No transition metal's rate was checked, nor the slowing at low pressure. These rates aren't in the simulation.", "Ti(C6H6)2": {"fastest_at_400_°C": "Ti(C6H6)2 → Ti(C6H6) + C6H6", "doubts": ["Some of these results are doubtful; see the notes after them."], "log10 of a ceiling on the calculated channels' forward rate per second at 200, 300 and 400 °C": {"ωB97M-V": [-10.7, -5.3, -1.5], "PBE0-D3(BJ)": [-13.1, -7.3, -3.2], "r²SCAN-D4": [-14.2, -8.2, -4.0], "ωB97M(2)": [-18.5, -11.7, -7.0], "CCSD(T)": [-18.9, -12.1, -7.3]}, "notes_on_the_results": {"doubts": ["The fastest channel, Ti(C6H6)2 → Ti(C6H6) + C6H6, needs a change of spin, so its real rate may be lower by many powers of ten.", "ωB97M-V's energy of Ti(C6H6)2 → Ti(C6H6) + C6H6 is 75 kJ/mol below CCSD(T)'s 360 (both electronic), so the main value is unsure.", "The energy of Ti(C6H6)2 → Ti(C6H6) + C6H6 by ωB97M(2) lies 39 kJ/mol outside the other functionals' 286 to 318 (all electronic). Either side may be wrong."]}}, "AlCl3": {"fastest_at_400_°C": "AlCl3 → AlCl2 + Cl", "log10 of a ceiling on the calculated channels' forward rate per second at 200, 300 and 400 °C": {"ωB97M-V": [-40.4, -30.4, -24.0], "PBE0-D3(BJ)": [-38.6, -28.8, -22.6], "r²SCAN-D4": [-38.8, -29.1, -22.9], "ωB97M(2)": [-39.3, -29.6, -23.4], "CCSD(T)": [-39.3, -29.6, -23.4]}, "notes_on_the_results": {"doubts": ["The splitting of Al2Cl6 isn't counted as decomposition. In ωB97M-V, 0.134% of the formula units in 10 Pa are single AlCl3 at 100 °C, and 99.8% at 400 °C. The total lacks their reactions with each other, and the oligomers' own channels."]}}, "H2": {"fastest_at_400_°C": "H2 → 2 H", "log10 of a ceiling on the calculated channels' forward rate per second at 200, 300 and 400 °C": {"ωB97M-V": [-39.8, -31.6, -25.8], "PBE0-D3(BJ)": [-38.0, -30.1, -24.5], "r²SCAN-D4": [-39.4, -31.3, -25.6], "ωB97M(2)": [-39.8, -31.6, -25.8], "CCSD(T)": [-40.2, -31.9, -26.1]}}}}, "simulated_growth": {"about": "Simulated every 25 °C. Growth is the metal's atoms a nm² in the last cycle, and counts from 0.15. It's unlimited, as in chemical vapour deposition, if it's over 30 or if a dose of the precursor by itself still deposits over a quarter as much after 200 to 1,900 s of it, on the shared steps, which lack any traps or routes that this cycle's add. That deposit may then still be changing, by tenfold or more. What one reactant deposits otherwise is named at about that share, and etching is a net loss of the metal. Such rates assume an endless supply of gas. Self-limited growth needn't be saturated, since the cycle may clear the residues that stop a reactant by itself. A window is where growth is self-limited, the metal's share of the deposit is within 9 at.% of the film's, the precursor doesn't go on depositing with its residues, and no foreign solid is named. One is named only if it's favoured at the end of every dose (in unlimited growth, of the precursor's), among the elements and the incomplete set of compounds, nearly all binary, that were calculated. The face also has to hold over one atom a nm² of each of its foreign elements, even if only in whole ligands, so a solid may be favoured within a window too. Of several, the one that gains most for each of its atoms is named, though another may be more stable. All four functionals put every checked deposition from a halide, a carbonyl or RuO4 too far uphill, by about half of its enthalpy's mean size, so a lack of growth, or etching, may be false even where they agree.", "doubt": "The precursor's carbon has no sink in the model's main runs, so any that stays shuts the face, and limits the growth by assumption. A lack of deposition by the precursor alone, or a window's upper end, is therefore no sign that it's stable. Only bare C atoms and chains become graphite, so any other fragments can jam the face, and delay that by over 100 K. In rev-vdW-DF2 at 325 to 400 °C a dose converts or removes nearly all of the main solid in the one layer within reach, so with a deeper reach it might go on. Near or below the simulated amounts of Cl*, DFT's layers rebuild the face or react, so their saturation is unsure, and a real face may go on reacting.", "rev-vdW-DF2": {"outcomes": {"50 °C": "no growth of Al3Ti", "75 to 250 °C": "no growth of Al3Ti, with solid TiC favoured", "275 to 300 °C": "etching, with solid TiC favoured", "325 °C": "etching, with solid TiC favoured; a dose converts or removes nearly all of the main solid within reach, so the amounts may depend on that assumed depth", "350 to 650 °C": "etching, with solid C favoured; a dose converts or removes nearly all of the main solid within reach, so the amounts may depend on that assumed depth"}, "°C": [100, 150, 200, 250, 300, 350, 400], "Ti in a cycle": [0, 0, 0, -0.057, -0.6, -3.8, -3.8], "Al in a cycle": [0, 0, -0.0065, -0.17, -1.8], "Ti from the precursor alone, with no sink for its carbon": [0, 0, 0, 0, 0, 0.016, 0], "Ti from the precursor alone, if its residues can form solids, and its carbon graphite, with no barrier": [0, 0, 0, 0, 0], "where_the_film_loses_almost_only_Al,_which_can't_last": "200 °C", "C left in broken ligands by its first dose": [7.3, 7.3, 7.3, 7.2]}, "r²SCAN+rVV10": {"outcomes": {"50 to 75 °C": "no growth of Al3Ti", "100 to 375 °C": "no growth of Al3Ti, with solid TiC favoured", "400 to 450 °C": "etching, with solid TiC favoured", "475 to 650 °C": "etching, with solid C favoured; a dose converts or removes nearly all of the main solid within reach, so the amounts may depend on that assumed depth"}, "°C": [100, 150, 200, 250, 300, 350, 400], "Ti in a cycle": [0, 0, 0, 0, -0.0066, -0.014, -0.23], "Al in a cycle": [0, 0, 0, 0, -0.02, -0.041, -0.68], "Ti from the precursor alone, with no sink for its carbon": [0, 0, 0, 0, 0, 0], "Ti from the precursor alone, if its residues can form solids, and its carbon graphite, with no barrier": [0, 0, 0, 0, 0], "still_changing_in_the_last_cycle": "325 °C", "C left in broken ligands by its first dose": [6.1, 5.6, 5.2, 4.8, 4.9], "at_375_°C_where_the_cycles_give_no_growth": {"left_on_each_nm2": {"CCC*": 5.4, "Al*": 0.47, "AlCl*": 0.38, "AlCl2*": 0.1}}}, "optB88-vdW": {"outcomes": {"50 °C": "no growth of Al3Ti", "75 to 225 °C": "no growth of Al3Ti, with solid TiC favoured", "250 to 275 °C": "etching, with solid TiC favoured", "300 °C": "etching, with solid TiC favoured; a dose converts or removes nearly all of the main solid within reach, so the amounts may depend on that assumed depth", "325 to 650 °C": "etching, with solid C favoured; a dose converts or removes nearly all of the main solid within reach, so the amounts may depend on that assumed depth"}, "°C": [100, 150, 200, 250, 300, 350, 400], "Ti in a cycle": [0, 0, -0.0095, -0.23, -2.7, -3.8, -3.8], "Al in a cycle": [0, 0, -0.028, -0.7, -8.0], "Ti from the precursor alone, with no sink for its carbon": [0, 0, 0, 0, 0.0099, 0, 0], "Ti from the precursor alone, if its residues can form solids, and its carbon graphite, with no barrier": [0, 0, 0, 0], "where_the_film_loses_almost_only_Al,_which_can't_last": "175 °C", "C left in broken ligands by its first dose": [7.3, 7.3, 7.3, 7.3, 7.7, 16], "at_225_°C_where_the_cycles_give_no_growth": {"left_on_each_nm2": {"CCC*": 2.0, "Ti(C6H6)*": 1.5}}}, "RPBE": {"outcomes": {"50 to 225 °C": "no growth of Al3Ti", "250 to 275 °C": "etching", "300 to 650 °C": "etching; a dose converts or removes nearly all of the main solid within reach, so the amounts may depend on that assumed depth"}, "°C": [100, 150, 200, 250, 300, 350, 400], "Ti in a cycle": [0, 0, -0.021, -0.64, -3.8, -3.8, -3.8], "Al in a cycle": [0, 0, -0.063, -1.9], "Ti from the precursor alone, with no sink for its carbon": [0, 0, 0, 0, 0, 0, 0], "Ti from the precursor alone, if its residues can form solids, and its carbon graphite, with no barrier": [0, 0, 0, 0, 0, 0, 0], "where_the_film_loses_almost_only_Al,_which_can't_last": "175 °C", "C left in broken ligands by its first dose": [0, 0, 0, 0, 0, 0, 0], "at_225_°C_where_the_cycles_give_no_growth": {"left_on_each_nm2": {}}}, "rev-vdW-DF2, if every adsorbate crowds every other": {"50 °C": "no growth of Al3Ti", "75 to 275 °C": "no growth of Al3Ti, with solid TiC favoured", "300 to 350 °C": "etching, with solid TiC favoured", "375 to 450 °C": "etching, with solid TiC favoured; a dose converts or removes nearly all of the main solid within reach, so the amounts may depend on that assumed depth", "475 to 650 °C": "etching, with solid C favoured; a dose converts or removes nearly all of the main solid within reach, so the amounts may depend on that assumed depth"}, "rev-vdW-DF2, if a metal atom can join or leave the film with one halogen, as at a kink": {"50 °C": "no growth of Al3Ti", "75 to 225 °C": "no growth of Al3Ti, with solid TiC favoured", "250 to 275 °C": "etching, with solid TiC favoured", "300 to 650 °C": "etching, with solid C favoured; a dose converts or removes nearly all of the main solid within reach, so the amounts may depend on that assumed depth"}}, "one_simulated_cycle": {"about": "Cycle 34 of rev-vdW-DF2's simulation at 400 °C, on each nm². Only the largest amounts are given.", "doses": [{"dose": "Ti(C6H6)2", "gases_given_off_less_taken_up": {"AlCl(g)": 0.7, "AlCl3(g)": 0.14}, "left_after_its_purge": {"CCC*": 5.3, "Al*": 0.2}, "change_in_solids": {"Al3Ti(s)": -1.0, "TiAl2(s)": 1.0}}, {"dose": "AlCl3", "gases_given_off_less_taken_up": {"AlCl(g)": 27, "AlCl3(g)": -16, "TiCl4(g)": 3.8, "[AlCl3]2(g)": -0.18}, "left_after_its_purge": {"Cl*": 7.1, "CCC*": 5.3}, "change_in_solids": {"Al3Ti(s)": -2.7, "TiAl2(s)": -1.0}}, {"dose": "H2", "gases_given_off_less_taken_up": {"HCl(g)": 5.9, "H2(g)": -3.0}, "left_after_its_purge": {"CCC*": 5.3, "Cl*": 1.1}, "change_in_solids": {}}]}, "simulated_window_up_to_400_°C": {"rev-vdW-DF2": "none", "r²SCAN+rVV10": "none", "optB88-vdW": "none", "RPBE": "none", "agreement": "No functional has one.", "rev-vdW-DF2, if every adsorbate crowds every other": "none", "rev-vdW-DF2, if a metal atom can join or leave the film with one halogen, as at a kink": "none"}}